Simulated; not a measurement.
{"formula": "ZrZnSb2", "space_group": "Amm2", "property": "Bader charges", "method": {"name": "r²SCAN, with Bader's analysis of the density", "program": "our DFT code", "known_error": "In our tests on over 100 crystals, our DFT code's and VASP's mean charges of an element differed by 0.01 e in the median, and by about 0.3 e at most, in perchlorates, where our DFT code's match a calculation with all the electrons."}, "notes": ["Sites are numbered by element in the order of the structure's list, and are given only where an element's atoms differ by 0.05 e or more.", "A Bader charge is not an oxidation state: in a salt it's usually smaller, and in an alloy it also counts how the atoms share the space.", "Our own script averages the atoms' charges, and gives any maximum of the density on a bond between two like atoms of a non-metal or metalloid to those atoms.", "Electrons between the atoms, as in an electride, count as an atom's unless the density has a maximum there.", "The values leave out spin–orbit coupling."], "structure": {"cell": {"a": 4.081, "b": 3.905, "c": 11.291}, "sites": [["Zr", "2a", 0, 0, 0], ["Zn", "2b", 0.5, 0, 0.1856], ["Sb", "2a", 0, 0, 0.7077], ["Sb", "2b", 0.5, 0, 0.4248]], "relaxed_in": "r²SCAN", "starting_structure": "a calculated one from the Alexandria database"}, "values": {"mean_charges_e": {"Zr": 1.45, "Zn": -0.01, "Sb": -0.72}, "charges_of_unlike_sites_e": {"Sb1": -0.55, "Sb2": -0.89}, "mean_basin_volumes_Å3": {"Zr": 15.6, "Zn": 16.0, "Sb": 29.2}}, "ground_state": {"method": "r²SCAN", "program": "our DFT code", "energy_above_hull_meV_per_atom": 65, "magnetic_order": "none"}, "notes_on_the_results": {"notes": ["The remaining notes are on the crystal's structure and ground state.", "The crystal's relaxation began in space group Pm with 4 atoms in the primitive cell, and ended within 0.03 Å of the higher symmetry of space group Amm2."]}, "run_times": {"this_property": ["Our DFT code, r²SCAN single point with Bader charges (4 atoms, 2,304 k-points): 21 s on 16 vCPUs (AMD EPYC)."]}}